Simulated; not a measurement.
{"formula": "BiCuPtS3", "space_group": "P2_12_12_1", "property": "point defect", "of": {"defect": "Cu on Pt's site"}, "method": {"name": "r²SCAN supercell at one k-point, searched from several starting structures in PBEsol, corrected for its size, and set against HSE06's band edges", "program": "VASP 6.6.1, with our DFT code for the band edges and the permittivity, and pydefect 0.10.1 for the correction", "known_error": "This sort of defect wasn't checked systematically, but donors' levels deeper than 0.1 eV were 0.4 eV from measured ones on average, and anion vacancies' 0.6 eV; formation energies were 0.5 eV off for Schottky and Frenkel pairs, nearly all in halides, and a like calculation of neutral oxygen vacancies was 0.8 eV off."}, "notes": ["Charges from +1 to −3 were calculated, in a supercell of 96 atoms whose images lie 12.6 Å apart. There, at one mean-value k-point, away from Γ, VASP relaxed 13 defect structures with PBEsol, and then, with r²SCAN, the best at each charge that the defect held. A relaxation stops, often at its first step in the second functional, once it is predicted to gain under 4 meV more in the first or 8 meV in the second, and that gain is counted. One that runs out of steps may have up to 50 meV left. The size correction (after Kumagai and Oba) uses a static permittivity of 26 to 30 by axis.", "Where Cu has a partly filled d or f shell, its levels are less sure, since r²SCAN misplaces such a shell. This method has missed carriers that trap themselves on low-spin Co in its oxides, so it may miss one on Pt here, and a level near a band edge may in truth be deeper.", "Each charge's spin was chosen at a k-point that splits degenerate levels, and in PBEsol unless another came close there, so a higher one may be the true one. Only the nearest neighbours are listed, so longer bonds may be left out.", "The remaining notes are on the crystal's structure and ground state.", "The ground state's band edges weren't searched for again with spin–orbit coupling, so its gap with that may be too wide. The ground state's two gaps alone don't show whether spin–orbit coupling has inverted the bands.", "r²SCAN puts Cu's and Ag's filled d levels too high, so such a compound's gap is typically 0.6 to 1.1 eV too narrow, and can close.", "With spin–orbit coupling a gap in r²SCAN is usually too narrow, unless the bands are inverted, so it needn't be nearer the real one than the gap without."], "caution": "Some of these results are doubtful; see the notes after them.", "structure": {"cell": {"a": 4.951, "b": 7.755, "c": 12.642}, "sites": [["Bi", "4a", 0.0901, 0.1191, 0.1307], ["Cu", "4a", 0.0226, 0.119, 0.4389], ["Pt", "4a", 0.0049, 0.6324, 0.7496], ["S", "4a", 0.2342, 0.6357, 0.9127], ["S", "4a", 0.2392, 0.1266, 0.9109], ["S", "4a", 0.2379, 0.3809, 0.704]], "relaxed_in": "r²SCAN", "starting_structure": "a calculated one from the Materials Project"}, "values": {"host_band_gap_eV": 1.28, "stable_charges": [0, -1], "further_charges_may_be_stable": true, "transition_levels": [{"charges": "0/-1", "above_valence_band_eV": 0.95, "below_conduction_band_eV": 0.33}], "formation_energy_with_fermi_level_at_valence_band_top_eV": {"0": 0.33, "-1": 1.28}, "formation_energy_with_fermi_level_in_mid_gap_eV": 0.33, "growth_for_these_energies": {"favours_the_defect": "most", "chemical_potentials_from_elements_at_0_K_eV": {"Cu": -0.2, "Pt": -0.97}, "in_equilibrium_with": ["solid Bi₂S₃ from the Materials Project", "solid Cu₃S₂ (structure by analogy)", "solid CuS from the Materials Project"]}, "opposite_growth": {"chemical_potentials_from_elements_at_0_K_eV": {"Cu": -0.34, "Pt": -0.49}, "in_equilibrium_with": ["solid PtS from the Materials Project", "solid Bi₂S₃ from the Materials Project", "solid PtBi₂ from the Materials Project"], "adds_to_formation_energy_eV": 0.62}, "unpaired_electrons": {"0": 1, "-1": 0}}, "ground_state": {"method": "r²SCAN", "program": "our DFT code", "energy_above_hull_meV_per_atom": 0, "magnetic_order": "none"}, "notes_on_the_results": {"notes": ["Aligned by the mean electrostatic potential, HSE06's valence-band top lies 0.56 eV below r²SCAN's, and its conduction-band bottom 0.04 eV above r²SCAN's, whose gap is 0.67 eV with the supercell's settings. These values leave out spin–orbit coupling, which narrows the ground state's gap by 0.21 eV. Unless it is said below, a deep level stays put while those edges move, so its depth changes by that edge's shift.", "It isn't clear whether one of its orbitals shifts with a band edge from r²SCAN to HSE06, which leaves its donor level (between 0.73 and 1.28 eV below the conduction-band bottom) unsettled.", "At a charge of −1, it has 4 S at 2.33 to 2.39 Å, where Pt had 4 S at 2.35 Å. At a charge of 0, with one unpaired electron, it has 4 S at 2.32 to 2.36 Å, where Pt had 4 S at 2.35 Å. At a charge of +1, it has 4 S at 2.30 to 2.33 Å, where Pt had 4 S at 2.35 Å.", "At a charge of +1 the defect can capture an electron from the conduction-band bottom, which frees 0.73 eV. Its luminescence isn't settled, since its level (+1/0) turns on whether one of its orbitals moves with a band edge, which is in doubt, so these numbers are only for information. The atoms then move, by 1.9 amu^½ Å in mass-weighted distance, and give 0.07 eV to phonons, so the emission peaks at 0.66 eV. Of that relaxation, 0.03 eV is the correction for the cell's size, mostly for the ions' polarisation beyond it. The motion and its forces are only those within the cell. They relax too little within the cell for the phonons' energy to be told from noise, but by a classical estimate the band is 0.14 eV wide at half its height at 300 K. As it came, that energy is 23 meV, for a Huang–Rhys factor of 3.0, which is only for information. The two states' parabolas cross 1.6 eV up, which is the classical barrier to capture without light. Any error in HSE06's gap passes into these energies.", "The energy at a charge of +1 turns on whether one of its orbitals shifts with a band edge from r²SCAN to HSE06, so neither that nor its levels are settled. Whether a charge more positive than 0 is stable isn't known, since that turns on an energy that this method can't give.", "These numbers aren't settled, and are only for information. With the Fermi level at the valence-band top, the formation energy came out at −0.22 eV at a charge of +1. Counted from the valence-band top, the runs put the level (+1/0) at 0.55 eV."]}, "run_times": {"this_property": ["Our DFT code, r²SCAN single point (24 atoms, 24 k-points): 28 s on 4 vCPUs (AMD EPYC).", "Our DFT code, HSE06 single point with band energies (24 atoms, 54 k-points, bands at 7 k-points): 7.6 min on 32 vCPUs (AMD EPYC).", "Our DFT code, r²SCAN single point with band energies (24 atoms, 48 k-points, bands at 4 k-points): 53 s on 4 vCPUs (AMD EPYC).", "Our DFT code, r²SCAN DFPT Γ-point phonons, permittivity and Born charges with their ground state (24 atoms, 96 k-points, 288-point k-mesh for the density and further k-points of its own for the field's response): 14 min on 16 vCPUs (AMD EPYC).", "pydefect, finite-size charge corrections, 21 runs: 2 to 4 s each on 4 vCPUs (AMD EPYC), summing to 53 s.", "Its runs, timed or not, include those on the perfect crystal, and any on an element, but not those behind its hull of competing phases."]}}